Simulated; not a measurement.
{"formula": "Pr3ReO8", "space_group": "P2_1/c", "property": "band gap", "method": {"name": "HSE06, without phonons or spin–orbit coupling, but for the values that name the coupling", "program": "our DFT code", "known_error": "In our tests on 25 oxides of early transition metals to which it gave 2 to 4 eV, HSE06 missed the measured gap, mostly an edge of absorption, by 0.4 eV on average, and was usually too wide."}, "notes": ["Real 4f levels can lie within the gap, and absorb light below it.", "Coordinates of k are in the reciprocal axes of the conventional cell.", "The remaining notes are on the crystal's structure and ground state.", "Pr is calculated as trivalent, with its 4f electrons held in the core, so their moment and levels are left out. Its PAW file is pslibrary's, regenerated with an added f projector that was set by agreement with VASP.", "Pr's filled 4f level can really lie above the anions' bands, and narrow the gap greatly. Pr₂O₃'s measured optical gap is 3.9 eV (quoted by Boust et al., arXiv:2110.00400), while in our test HSE06 gave 5.3 with Pr's 4f shell frozen.", "The ground state's values with spin–orbit coupling are our DFT code's without it, plus the changes that VASP finds in r²SCAN, since our DFT code can't add it with our PAW files that hold 4f electrons in the core."], "caution": "The crystal's structure or ground state is in some doubt; see the notes after the results.", "values": {"band_gap_eV": 3.09, "gap_type": "indirect", "valence_top_at": "Γ", "conduction_bottom_at": "zone-boundary point k = (0.5, 0, 0)", "least_direct_gap_eV": 3.13, "least_direct_gap_at": "Γ", "band_gap_with_spin_orbit_eV": 3.01, "least_direct_gap_with_spin_orbit_eV": 3.01}, "structure": {"cell": {"a": 7.51, "b": 6.207, "c": 15.036, "beta": 110.52}, "sites": [["Pr", "4e", 0.0987, 0.2394, 0.2003], ["Pr", "4e", 0.1614, 0.2041, 0.4467], ["Pr", "4e", 0.3968, 0.6886, 0.334], ["Re", "4e", 0.3205, 0.7449, 0.091], ["O", "4e", 0.0976, 0.701, 0.9849], ["O", "4e", 0.1456, 0.0279, 0.8391], ["O", "4e", 0.1719, 0.658, 0.1676], ["O", "4e", 0.1834, 0.5279, 0.8269], ["O", "4e", 0.2536, 0.0376, 0.0954], ["O", "4e", 0.373, 0.0456, 0.5907], ["O", "4e", 0.4714, 0.7014, 0.5226], ["O", "4e", 0.476, 0.2056, 0.7926]], "relaxed_in": "r²SCAN", "starting_structure": "a measured one from the Crystallography Open Database"}, "ground_state": {"method": "r²SCAN", "program": "our DFT code", "energy_above_hull_meV_per_atom": 0, "band_gap_eV": 2.2, "band_gap_with_spin_orbit_eV": 2.11, "magnetic_order_without_4f_moments": "none"}, "notes_on_the_results": {"notes": ["The gap with spin–orbit coupling is HSE06's, less the 0.08 eV that the coupling takes from the gap in VASP's r²SCAN on this structure. That is only an estimate. The least direct gap with it is estimated in the same way. The coupling can't be added in our DFT code, since our PAW files with 4f electrons in the core are only scalar-relativistic.", "The remaining notes are on the crystal's structure and ground state.", "Learned potentials relaxed some other structures of this formula and put them higher, and DFT didn't calculate them, so one may still be lower."]}, "run_times": {"this_property": ["Our DFT code, HSE06 single point with band energies (48 atoms, 18 k-points, bands at 7 k-points): 15 min on 32 vCPUs (AMD EPYC)."]}}